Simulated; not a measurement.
{"formula": "BaNb2O6", "space_group": "P-31m", "property": "elastic stiffness", "method": {"name": "r²SCAN, from the stresses under strains of about 1% with the atoms relaxed, at 0 K", "program": "dft", "known_error": "In our tests of r²SCAN on semiconductors and insulators without moments, the bulk modulus was typically 6% from the measured one (167 crystals), and the shear modulus 4%, mostly too high (57)."}, "notes": ["The constants are the independent ones, in Voigt's notation, with x along a and y in the plane of a and b.", "The first three moduli are a polycrystal's, as Hill's means of Reuss's and Voigt's bounds, and they give the sound speeds and the Debye temperature. The hydrostatic bulk modulus is a single crystal's, in the limit of zero pressure. The minimum conductivity is Cahill's estimate of what vibrations alone would carry in the same solid fully disordered, at high temperature, and isn't the crystal's.", "An elastically stable crystal can still have unstable vibrations.", "The remaining notes are on the crystal's structure and ground state.", "In a wide-gap oxide of Ti, V, Nb, Ta, Mo or W, the gap in r²SCAN is typically 0 to 15% below the measured edge of absorption, by our tests."], "caution": "Some of these results are doubtful; see the notes after them.", "values": {"bulk_modulus_GPa": 93.6, "shear_modulus_GPa": 35.5, "young_modulus_GPa": 94.6, "poisson_ratio": 0.33, "elastically_stable": true, "elastic_constants_GPa": {"C11": 216, "C12": 123, "C13": 48.7, "C33": 91.4, "C44": 29.4, "C15": 17.6}, "density_g_per_cm3": 4.95, "hydrostatic_bulk_modulus_GPa": 80.3, "bulk_modulus_bounds_GPa": [80.3, 107], "shear_modulus_bounds_GPa": [29.7, 41.3], "universal_anisotropy_index": 2.3, "bulk_over_shear_modulus": 2.64, "young_moduli_along_x_y_z_GPa": [115, 115, 77.4], "linear_compressibilities_along_x_y_z_per_TPa": [1.63, 1.63, 9.2], "longitudinal_sound_speed_km_per_s": 5.33, "transverse_sound_speed_km_per_s": 2.68, "mean_sound_speed_km_per_s": 3.0, "debye_temperature_K": 358, "minimum_lattice_thermal_conductivity_W_per_m_K": 0.95}, "measured": ["Measured on Ba(NbO3)2 (phase not stated): density 5.44 g/cm³.", "Measured on BaNb2O6 (orthorhombic): density 5.44 g/cm³ (298 K)."], "structure": {"cell": {"a": 5.352, "c": 5.664}, "sites": [["Ba", "1a", 0, 0, 0], ["Nb", "2d", "1/3", "2/3", 0.5], ["O", "6k", 0.3973, 0, 0.3016]], "relaxed_in": "r²SCAN", "starting_structure": "a calculated one from the Open Quantum Materials Database"}, "ground_state": {"method": "r²SCAN", "program": "dft", "energy_above_hull_meV_per_atom": 16, "magnetic_order": "none"}, "notes_on_the_results": {"notes": ["The crystal is so anisotropic that its polycrystal's shear modulus, and what follows from that, is only a rough guide.", "The remaining notes are on the crystal's structure and ground state.", "The crystal lies 16 meV per atom above another structure of this formula, a measured one (COD 1534920) in space group P2_1/c."]}, "run_times": {"this_property": ["r²SCAN relaxation in a fixed cell for the elastic constants, 4 runs (9 atoms, 150 k-points): from 11 s to 15 s (both of those: 5 steps) on 16 vCPUs (AMD EPYC), summing to 52 s.", "r²SCAN relaxation in a fixed cell for the elastic constants (9 atoms, 150 k-points, 1 step): 8 s on 4 vCPUs (AMD EPYC).", "Together these used 14 vCPU-minutes."]}}